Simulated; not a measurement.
{"material": "amorphous SiO₂/largely crystalline HfO₂ with an oxide layer of Nb", "family": "dipole layers between amorphous silica and largely crystalline hafnia", "design": {"dopant": "Nb", "codopant": null, "share": 50}, "added_cations_1e14_per_cm2": {"Nb": 7.26}, "method": "Learned potentials made this structure. NEP89 quenched the two films, and PET-MAD relaxed them, and then, with every mass set to 25 u, melted the middle of the stack at 5000 K, held it at 3200 K for 4.5 ps, cooled it to 1400 K in 9 ps and then to 100 K, and relaxed it. r²SCAN at 500 eV (PAW, Γ point, dipole correction) then relaxed it for up to 12 steps, towards 0.12 eV/Å. Atoms tagged 0 stayed where the potentials put them, and those tagged 2 moved as one body. The undoped stacks' and crystalline oxides' values were calculated beforehand in the DFT code, with the same PAW files. A threshold shift is the vacuum step of a blank, which is the same stack with a layer of HfO₂, less this stack's.", "check_against_measurements": "This method missed its check: for six elements, differences between mean shifts were 0.32 V off, where 0.25 was allowed and predicting no change gives 0.44. That supports a large change's direction, and not its size. The other quantities are unchecked. No measured shift was compared for Nb.", "limits": "There is no silicon channel, gate metal or fixed charge, and the layer was put at the interface by hand. The potentials have no explicit long-range electrostatics. PET-MAD's energies favour large dipoles more than r²SCAN's do, so it probably exaggerates differences between layers. The slab's free faces can set its gap. The melt's height is fixed by an assumed volume for each oxide, which the added thickness mostly repeats.", "note": "This is one small glass. Its step scatters from glass to glass by 0.6 to 1.2 V, depending on the layer, so only the mean of many is a prediction. A state's shares are as the DFT code divides it among the atoms, and another division would give other shares.", "zero_of_the_shifts": "The blank only adds HfO₂ to HfO₂, which should shift nothing, yet its vacuum step lies 0.26 ± 0.05 V from that of the stack with no layer, for an unknown cause. So the zero of these shifts is unsure by about that much, and those from the blank were mostly more negative than the measured ones. This layer's mean shift is negative from the blank and positive from the stack with no layer, so the calculation doesn't show which way it moves a threshold.", "threshold_shift_of_all_cells_V": {"mean": -0.194, "standard_error": 0.054, "cells": 128, "mean_from_the_stack_with_no_layer": 0.071}, "r2SCAN": {"vacuum_step_hafnia_less_silica_eV": -0.237, "slab_gap_eV": 2.712, "highest_filled_state_shares": {"O": 0.93, "Si": 0.0, "Hf": 0.06, "Nb": 0.0}, "lowest_empty_state_shares": {"O": 0.32, "Si": 0.02, "Hf": 0.01, "Nb": 0.65}, "threshold_shift_V": -0.728, "largest_force_left_eV_per_angstrom": 0.105, "dopants": {"Nb": {"effective_coordination_number": 4.65, "oxygen_bond_angstrom": 1.918, "share_of_its_oxygens_on_Si": 0.23, "share_of_its_oxygens_on_Hf": 0.61}}, "Si_O_Si_bridges": 44, "oxygens_on_one_Si": 8, "O_O_bonds": 0}, "HSE06_on_that_structure": {"vacuum_step_hafnia_less_silica_eV": -0.257, "slab_gap_eV": 3.737}, "structure_from_the_learned_potentials": {"cell_angstrom": [10.5, 10.5, 30.0], "elements": "O Si Si Si O O O Si O O O O O O O Si O O Si Si O O Si O O Si O O Si O Si O Si O Si O O O Si O O O O O Si Si O O O Si O O O O Si O O Si O O O O O Si O Si O Si Si Si O O O O Hf O O O Hf Hf O Hf O Hf Hf O O Hf O O O O Hf O O O O Hf Hf O O O Hf O O Hf O O O O Hf O Hf Hf O O Hf Hf Hf O O O O O O O O O Hf O O Hf Hf Hf Hf O O O O Hf O O O O O O O Nb O Nb Nb O O O O Nb O O O O O O Nb O Nb O Nb Nb O O O O", "tags": "0001010110010101001110110111000101111000000100001001010101111010110001011212121111122222121211121222222211212221121212112122121111212212112221111111111111111111111111111111", "positions_angstrom": [[7.743, 0.365, 5.664], [9.655, 6.299, 8.283], [7.18, 1.645, 6.539], [8.38, 6.723, 11.112], [1.966, 5.513, 5.866], [2.779, 4.002, 9.798], [10.245, 7.582, 7.498], [2.506, 9.518, 10.434], [2.154, 0.565, 10.874], [6.762, 8.245, 5.469], [7.498, 1.3, 8.117], [10.116, 0.474, 10.915], [8.402, 5.485, 7.632], [6.224, 9.418, 12.23], [0.429, 5.288, 8.204], [9.985, 0.406, 12.555], [3.124, 0.401, 6.89], [3.268, 7.054, 7.628], [1.141, 8.342, 12.833], [1.785, 3.892, 11.044], [6.824, 6.423, 10.909], [9.973, 4.476, 5.912], [5.304, 6.032, 11.18], [4.592, 6.738, 12.446], [5.882, 6.712, 7.457], [10.48, 5.525, 12.659], [8.514, 8.225, 11.694], [7.438, 10.15, 10.163], [1.796, 0.036, 7.76], [5.55, 1.588, 6.339], [4.544, 6.226, 8.215], [1.587, 8.456, 11.247], [3.195, 3.532, 8.307], [9.222, 6.719, 9.749], [10.224, 2.892, 14.365], [8.742, 2.802, 14.957], [0.114, 4.365, 13.766], [1.057, 1.199, 8.655], [6.973, 10.341, 8.666], [4.412, 6.795, 5.33], [4.245, 4.676, 7.832], [9.366, 8.758, 5.478], [4.045, 2.17, 8.415], [5.277, 4.406, 11.48], [7.913, 9.271, 6.058], [8.308, 4.665, 6.235], [7.144, 5.593, 5.431], [2.264, 9.379, 8.806], [2.712, 3.381, 12.315], [2.872, 6.86, 6.05], [5.365, 10.351, 8.308], [4.54, 6.407, 9.817], [7.734, 9.245, 7.707], [4.027, 9.441, 10.991], [6.051, 6.814, 5.845], [0.661, 2.812, 10.682], [7.751, 3.126, 6.209], [7.688, 9.604, 11.659], [0.319, 9.686, 13.183], [2.429, 8.173, 13.753], [0.253, 7.028, 13.143], [1.903, 3.441, 7.295], [8.97, 5.563, 12.07], [0.908, 4.65, 6.772], [1.073, 5.25, 11.477], [4.808, 10.175, 12.219], [0.64, 10.018, 6.789], [0.274, 8.526, 6.298], [4.538, 0.976, 7.457], [0.837, 1.28, 10.243], [1.712, 7.989, 5.66], [8.397, 0.129, 12.693], [6.015, 4.136, 20.98], [2.118, 5.81, 22.849], [6.916, 3.948, 19.12], [10.091, 2.315, 22.642], [5.76, 2.246, 19.239], [2.119, 9.31, 22.852], [4.25, 2.31, 20.586], [4.614, 5.792, 20.533], [3.455, 0.521, 20.907], [9.944, 5.793, 20.616], [5.584, 0.65, 17.137], [3.585, 9.309, 24.249], [6.249, 0.566, 23.147], [7.364, 2.317, 22.85], [4.836, 5.815, 22.665], [6.249, 7.564, 23.148], [0.328, 2.458, 18.457], [4.88, 0.563, 24.622], [10.138, 7.997, 16.039], [7.695, 4.066, 24.666], [9.903, 9.372, 20.495], [3.479, 4.143, 20.512], [0.456, 3.994, 21.028], [7.362, 9.316, 22.852], [8.379, 9.494, 18.93], [3.584, 2.309, 24.249], [8.841, 2.314, 24.23], [10.134, 7.565, 24.597], [7.693, 0.567, 24.665], [10.09, 5.814, 22.642], [3.584, 5.809, 24.247], [4.836, 9.315, 22.666], [0.777, 7.668, 20.961], [9.153, 2.655, 16.934], [2.436, 7.559, 24.665], [5.982, 0.474, 21.083], [2.437, 4.059, 24.665], [4.88, 7.561, 24.622], [1.005, 0.56, 23.13], [5.988, 8.032, 14.567], [1.972, 7.619, 19.191], [1.005, 4.059, 23.127], [3.192, 9.308, 18.805], [2.436, 0.559, 24.67], [7.184, 7.66, 19.362], [8.841, 5.813, 24.23], [10.012, 2.205, 20.453], [3.399, 7.565, 20.727], [10.135, 4.061, 24.598], [8.714, 7.555, 20.656], [10.132, 0.564, 24.598], [4.88, 4.063, 24.623], [5.98, 7.528, 21.032], [4.837, 2.316, 22.666], [7.595, 9.245, 16.35], [9.476, 0.599, 16.84], [4.46, 9.353, 20.631], [0.333, 8.907, 18.677], [2.119, 2.308, 22.851], [5.987, 9.901, 15.398], [1.004, 7.56, 23.127], [8.84, 9.314, 24.23], [7.081, 0.601, 19.466], [7.364, 5.815, 22.85], [3.618, 6.273, 18.674], [0.628, 0.583, 20.882], [7.695, 7.564, 24.664], [6.249, 4.065, 23.148], [10.09, 9.314, 22.642], [6.196, 5.873, 19.002], [8.37, 2.258, 18.961], [5.909, 9.3, 19.134], [10.474, 1.784, 13.206], [9.713, 4.705, 16.798], [7.083, 3.147, 17.033], [1.849, 2.284, 17.344], [3.117, 1.839, 18.652], [4.253, 7.672, 14.084], [5.496, 2.466, 16.072], [3.85, 6.31, 15.28], [4.195, 9.169, 16.151], [8.644, 0.591, 20.789], [8.706, 7.097, 17.955], [3.62, 10.463, 17.366], [2.149, 4.161, 17.019], [4.9, 1.307, 12.006], [4.798, 4.263, 16.908], [0.578, 2.544, 15.721], [6.237, 1.304, 14.781], [4.938, 3.456, 14.259], [4.536, 3.073, 12.567], [1.885, 0.347, 16.862], [9.293, 9.29, 17.131], [8.578, 4.591, 19.944], [10.313, 6.387, 17.192], [3.409, 5.505, 16.97], [0.561, 6.024, 18.986], [1.762, 6.861, 17.08], [3.684, 1.909, 16.173], [4.347, 9.852, 13.724]]}, "structure_after_r2SCAN": {"cell_angstrom": [10.5, 10.5, 30.0], "elements": "O Si Si Si O O O Si O O O O O O O Si O O Si Si O O Si O O Si O O Si O Si O Si O Si O O O Si O O O O O Si Si O O O Si O O O O Si O O Si O O O O O Si O Si O Si Si Si O O O O Hf O O O Hf Hf O Hf O Hf Hf O O Hf O O O O Hf O O O O Hf Hf O O O Hf O O Hf O O O O Hf O Hf Hf O O Hf Hf Hf O O O O O O O O O Hf O O Hf Hf Hf Hf O O O O Hf O O O O O O O Nb O Nb Nb O O O O Nb O O O O O O Nb O Nb O Nb Nb O O O O", "tags": "0001010110010101001110110111000101111000000100001001010101111010110001011212121111122222121211121222222211212221121212112122121111212212112221111111111111111111111111111111", "positions_angstrom": [[7.743, 0.365, 5.664], [9.655, 6.299, 8.283], [7.18, 1.645, 6.539], [8.378, 6.684, 11.119], [1.966, 5.513, 5.866], [2.763, 4.002, 9.793], [10.245, 7.582, 7.498], [2.448, 9.491, 10.443], [2.108, 0.538, 10.882], [6.762, 8.245, 5.469], [7.498, 1.3, 8.117], [10.06, 0.496, 10.901], [8.402, 5.485, 7.632], [6.177, 9.248, 12.156], [0.429, 5.288, 8.204], [9.892, 0.404, 12.539], [3.124, 0.401, 6.89], [3.268, 7.054, 7.628], [1.061, 8.338, 12.802], [1.806, 3.85, 11.069], [6.819, 6.386, 10.957], [9.973, 4.476, 5.912], [5.295, 5.97, 11.19], [4.544, 6.627, 12.459], [5.882, 6.712, 7.457], [10.472, 5.487, 12.703], [8.526, 8.192, 11.682], [7.42, 10.129, 10.16], [1.796, 0.036, 7.76], [5.55, 1.588, 6.339], [4.544, 6.226, 8.215], [1.472, 8.442, 11.204], [3.195, 3.532, 8.307], [9.206, 6.705, 9.744], [10.052, 2.865, 14.392], [8.559, 2.78, 14.956], [0.021, 4.34, 13.837], [1.057, 1.199, 8.655], [6.973, 10.341, 8.666], [4.412, 6.795, 5.33], [4.245, 4.676, 7.832], [9.366, 8.758, 5.478], [4.045, 2.17, 8.415], [5.281, 4.332, 11.429], [7.913, 9.271, 6.058], [8.308, 4.665, 6.235], [7.144, 5.593, 5.431], [2.264, 9.379, 8.806], [2.742, 3.263, 12.292], [2.872, 6.86, 6.05], [5.365, 10.351, 8.308], [4.564, 6.394, 9.814], [7.734, 9.245, 7.707], [3.953, 9.371, 11.016], [6.051, 6.814, 5.845], [0.655, 2.807, 10.68], [7.751, 3.126, 6.209], [7.645, 9.537, 11.646], [0.232, 9.68, 13.154], [2.384, 8.225, 13.67], [0.219, 7.004, 13.163], [1.903, 3.441, 7.295], [8.991, 5.514, 12.044], [0.908, 4.65, 6.772], [1.12, 5.199, 11.576], [4.798, 10.078, 12.218], [0.64, 10.018, 6.789], [0.274, 8.526, 6.298], [4.538, 0.976, 7.457], [0.808, 1.272, 10.246], [1.712, 7.989, 5.66], [8.308, 0.098, 12.665], [5.689, 4.035, 21.0], [1.739, 5.705, 22.884], [6.591, 3.879, 19.122], [9.712, 2.21, 22.677], [5.477, 2.152, 19.248], [1.74, 9.206, 22.887], [3.969, 2.179, 20.612], [4.28, 5.672, 20.561], [3.117, 0.407, 20.889], [9.62, 5.703, 20.644], [5.276, 0.584, 17.178], [3.206, 9.204, 24.284], [5.87, 0.462, 23.182], [6.985, 2.213, 22.885], [4.458, 5.711, 22.7], [5.87, 7.459, 23.182], [0.078, 2.333, 18.473], [4.501, 0.458, 24.657], [9.843, 7.92, 16.076], [7.316, 3.962, 24.701], [9.562, 9.267, 20.545], [3.168, 4.008, 20.499], [0.085, 3.891, 21.054], [6.983, 9.211, 22.887], [8.079, 9.402, 18.99], [3.206, 2.204, 24.284], [8.462, 2.21, 24.265], [9.755, 7.46, 24.632], [7.314, 0.462, 24.7], [9.711, 5.709, 22.677], [3.205, 5.705, 24.282], [4.457, 9.21, 22.701], [0.427, 7.564, 20.988], [8.888, 2.557, 16.963], [2.058, 7.454, 24.7], [5.627, 0.403, 21.104], [2.058, 3.955, 24.7], [4.501, 7.456, 24.657], [0.626, 0.455, 23.165], [5.832, 7.915, 14.653], [1.65, 7.508, 19.226], [0.626, 3.955, 23.162], [2.889, 9.169, 18.802], [2.057, 0.454, 24.705], [6.857, 7.565, 19.392], [8.462, 5.709, 24.264], [9.701, 2.089, 20.483], [3.056, 7.454, 20.758], [9.756, 3.956, 24.633], [8.371, 7.46, 20.688], [9.753, 0.459, 24.633], [4.501, 3.958, 24.658], [5.638, 7.434, 21.051], [4.458, 2.212, 22.701], [7.3, 9.135, 16.495], [9.187, 0.507, 16.859], [4.131, 9.243, 20.661], [0.025, 8.821, 18.711], [1.74, 2.203, 22.886], [5.761, 9.821, 15.488], [0.625, 7.456, 23.162], [8.462, 9.209, 24.265], [6.775, 0.515, 19.506], [6.985, 5.71, 22.885], [3.309, 6.178, 18.696], [0.293, 0.471, 20.917], [7.316, 7.459, 24.699], [5.87, 3.96, 23.183], [9.711, 9.209, 22.677], [5.858, 5.793, 19.016], [8.091, 2.185, 19.006], [5.593, 9.219, 19.162], [10.33, 1.789, 13.207], [9.456, 4.589, 16.836], [6.832, 3.084, 17.053], [1.597, 2.201, 17.344], [2.903, 1.65, 18.602], [4.136, 7.566, 14.093], [5.247, 2.385, 16.092], [3.583, 6.241, 15.276], [3.948, 9.088, 16.151], [8.306, 0.5, 20.839], [8.443, 7.008, 17.992], [3.339, 10.35, 17.412], [1.894, 4.075, 17.085], [4.957, 1.204, 11.99], [4.536, 4.214, 16.923], [0.376, 2.45, 15.74], [6.08, 1.204, 14.871], [4.918, 3.402, 14.222], [4.571, 2.985, 12.532], [1.655, 0.262, 16.809], [9.038, 9.192, 17.203], [8.234, 4.592, 19.897], [10.025, 6.282, 17.217], [3.147, 5.439, 16.983], [0.257, 5.924, 19.014], [1.461, 6.77, 17.098], [3.434, 1.924, 16.117], [4.353, 9.772, 13.724]]}, "run_times": ["melt and quench of 2 cells with the learned potential PET-MAD, 64 runs (172 atoms): 2,460 to 5,323 s each on 4 vCPUs (AMD EPYC, Intel Xeon).", "r²SCAN relaxation, 128 runs (172 atoms): 103 to 619 s each on 16 vCPUs (AMD EPYC, Intel Xeon).", "HSE06 single point, 4 runs (172 atoms): 422 to 573 s each on 16 vCPUs (AMD EPYC)."]}